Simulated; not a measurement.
{"formula": "Sr2CaMg3Sn4", "space_group": "P-4m2", "property": "plasma frequency and Fermi velocity", "method": {"name": "r²SCAN", "program": "The DFT code and BoltzTraP2 26.3.1", "known_error": "In our tests on 28 metals, its plasma frequencies missed the measured ones by 13% in the median and were mostly too high, most of all in the magnets Fe and FeSn, at 1.7 and 2.6 times the measured."}, "notes": ["The sums over the Fermi surface are at 300 K, without spin–orbit coupling. The plasma frequency is Drude's, unscreened. All electrons are taken to have one mean free path λ, which isn't calculated. Correlations that make electrons heavier are left out."], "caution": "Some of these results are doubtful; see the notes after them.", "structure": {"cell": {"a": 4.88, "c": 12.452}, "sites": [["Sr", "2g", 0, 0.5, 0.2626], ["Ca", "1a", 0, 0, 0], ["Mg", "1b", 0.5, 0.5, 0], ["Mg", "2g", 0, 0.5, 0.6326], ["Sn", "1c", 0.5, 0.5, 0.5], ["Sn", "1d", 0, 0, 0.5], ["Sn", "2g", 0, 0.5, 0.8526]], "relaxed_in": "r²SCAN", "starting_structure": "a calculated one from the Alexandria database"}, "values": {"plasma_frequency_eV": 3.7, "rms_fermi_velocity_1e5_m_per_s": 7.36, "resistivity_times_mean_free_path_1e-16_ohm_m2": 35.6, "lowest_plasma_frequency_eV": 0.56, "highest_plasma_frequency_eV": 4.51, "resistivity_times_mean_free_path_along_best_axis_1e-16_ohm_m2": 24.4, "resistivity_times_mean_free_path_along_worst_axis_1e-16_ohm_m2": 425}, "ground_state": {"method": "r²SCAN", "program": "dft", "energy_above_hull_meV_per_atom": 93, "magnetic_order": "none"}, "notes_on_the_results": {"notes": ["The plasma frequency is 4.51 eV in the ab plane and 0.56 along c, with a root mean square of 3.70. On their own k-mesh, these sums have 0.29 states per eV and atom at the Fermi level.", "The resistivity times λ is 24.4 × 10⁻¹⁶ Ω m² in the ab plane and 425 along c, with a harmonic mean of 35.6.", "These figures aren't quite converged: between the two densest k-meshes that were used, the lowest, the middle and the highest plasma frequency differ by 0.01, 0.15 and 0.15 eV, and their root mean square by 3%.", "A check of the slopes at some points suggests that the interpolation makes the plasma frequency about 4% too high."]}, "run_times": {"this_property": ["r²SCAN single point with band energies (10 atoms, 144 k-points, bands at 40 k-points): 21 s on 4 vCPUs (AMD EPYC).", "r²SCAN single point with band energies, 16 runs (10 atoms, 144 k-points): from 12 s (bands at 84 k-points) to 87 s (bands at 1,155 k-points) on 16 vCPUs, summing to 13 min.", "BoltzTraP2, band interpolation and Boltzmann transport, 6 runs (10 atoms, 7 bands): from 8 s (40 irreducible k-points) to 1.9 min (3,150 irreducible k-points) on 4 vCPUs (AMD EPYC), summing to 2.9 min.", "BoltzTraP2, band interpolation and Boltzmann transport (10 atoms, 7 bands, 8,316 irreducible k-points): 5.6 min on 32 vCPUs (Intel Xeon).", "Together these used 6.8 vCPU-hours."]}}